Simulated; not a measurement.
{"formula": "V5MoFe4", "space_group": "P4/mmm", "property": "magnetic ground state among collinear orders", "method": {"name": "r²SCAN", "program": "dft", "known_error": "On metals of V to Ni other than oxides and halides in our tests, it told rightly whether a magnet has a net moment or is an antiferromagnet in 82 of 96, made strong magnets' net moments 14% too large on average, and gave moments to 13 of 22 that have no magnetic order. Its competing phases and elements may have used any of our builds. Put on one zero, their energies agreed within 0.13 meV per atom in nine of ten, but about one magnetic run in fifty ended in another state."}, "notes": ["The moments are spins alone, and a site's is that within a sphere whose radius is about 0.4 of its atom's shortest bond.", "A label such as V1 counts that element's sites, in the structure's order.", "The polarisation is averaged over about 0.1 eV.", "Moments that are too large can reverse the polarisation's sign, as they do in iron.", "r²SCAN puts the magnetic metals Cr, Fe and Co too low in energy beside many of their compounds, so one that has been made can seem unstable, most of all where that element is among its competing phases.", "In our tests r²SCAN made most magnetic metals' net moments too large, a few by over half. A weak moment can be several times too large, and even a large one may not be real.", "r²SCAN's large moments on V made several metals' volumes over 5% too large in our tests."], "caution": "Some of these results are doubtful; see the notes after them.", "structure": {"cell": {"a": 2.981, "c": 14.743}, "sites": [["V", "1a", 0, 0, 0], ["V", "2g", 0, 0, 0.1983], ["V", "2g", 0, 0, 0.3965], ["Mo", "1d", 0.5, 0.5, 0.5], ["Fe", "2h", 0.5, 0.5, 0.0998], ["Fe", "2h", 0.5, 0.5, 0.2973]], "relaxed_in": "r²SCAN", "starting_structure": "a calculated one from the Alexandria database"}, "values": {"magnetic_order": "ferrimagnetic", "kind_of_order_is_decided_in_this_method": true, "net_moment_μB_per_formula_unit": 3.03, "magnetisation_T": 0.27, "site_moments_μB": {"V1": -1.51, "V2": -1.47, "V3": -0.8, "Mo": 0.41, "Fe1": 2.61, "Fe2": 2.46}, "spin_polarisation_at_fermi_level_percent": 10, "list_of_orders": [{"order": "the ground state's order (spins opposed in all of the Fe1–V2 pairs at 2.56 Å, all of the Fe2–V3 pairs at 2.56 Å, all of the Fe1–V1 pairs at 2.57 Å and none of the V3–V3 pairs at 3.06 Å)", "energy_meV_per_magnetic_atom": 0}, {"order": "spins opposed in all of the Fe1–V2 pairs at 2.56 Å, all of the Fe2–V3 pairs at 2.56 Å, all of the Fe1–V1 pairs at 2.57 Å and all of the V3–V3 pairs at 3.06 Å", "energy_meV_per_magnetic_atom": 7.9}, {"order": "spins opposed in half of the Fe1–V2 pairs at 2.56 Å, all of the Fe2–V3 pairs at 2.56 Å, all of the Fe1–V1 pairs at 2.57 Å and all of the V3–V3 pairs at 3.06 Å (0.3 to 1.5 μB on V)", "energy_meV_per_magnetic_atom": 39}]}, "ground_state": {"method": "r²SCAN", "program": "dft", "energy_above_hull_meV_per_atom": 57}, "notes_on_the_results": {"notes": ["By their coarse meshes of k-points, the list's energies can be several meV off.", "Spins are opposed in all of the Fe1–V2 pairs at 2.56 Å and in all of the Fe2–V2 pairs at 2.56 Å.", "This is the lowest state found from 78 collinear starts. The list's distances and energies, per V or Fe atom, are from rougher runs with fewer k-points, on the structure relaxed from parallel spins. Some spins of a parallel start turned over by themselves, so there is no relaxed parallel state to compare with. The list leaves out further states, from +39 up."]}}